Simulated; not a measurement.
{"formula": "SrZn2Ga3", "space_group": "P6/mmm", "property": "orbital make-up of the electronic states", "method": {"name": "r²SCAN, with Löwdin's projections of the states", "program": "our DFT code", "known_error": "In our tests on 61 crystals, our DFT code and VASP agreed within 0.05 eV on a centre and 1 point on a share nine times in ten, but another choice of orbitals often changes a share by 10 to 60% of itself, and typically moves a centre by 0.1 eV, or by 0.3 for an early metal's d and 0.7 for a metal's p."}, "notes": ["Our DFT code projects the states on free atoms' orbitals, made orthogonal by Löwdin's method, and our own script averages over energy, so counts and shares are approximate.", "A shell's centre is the mean energy of the middle 80% of its filled states, over all its element's atoms, and its marks are the means around their 10% and 90% points. Its count includes its share of the bonds, so a formally empty shell has one too.", "In our tests against measurement (in arXiv:1505.05245 and arXiv:2007.11150), r²SCAN put the d states of Zn and Cd 1.6 to 3.2 eV too high.", "Energies are from the Fermi level, and states are counted down to −17 eV. A shell may have gaps between its marks, so its centre is a mean and needn't be a level. Weight in a distant band can pull a mark far out, and the centre too.", "Densities of states are of both spins, and are converged to about 5%, except beside narrow peaks and in dips. Those at the Fermi level are averaged over about 0.1 eV, so beside a steep edge they take in its tail.", "The rest of the states lies in shells that aren't named, such as most elements' outer s, or in no orbital, as between the atoms. Most metals' empty p shells aren't projected on, so their neighbours' counts and shares take in part of that weight.", "The empty d shell of Sr is projected on for the shares, and not for the counts.", "The d shell of Sr is wide enough to take in part of the neighbours' states, so its weight at the Fermi level can be too high."], "structure": {"cell": {"a": 5.712, "c": 4.145}, "sites": [["Sr", "1a", 0, 0, 0], ["Zn", "2c", "1/3", "2/3", 0], ["Ga", "3g", 0.5, 0, 0.5]], "relaxed_in": "r²SCAN", "starting_structure": "a calculated one from the Alexandria database"}, "values": {"filled_shells": {"Zn 3d": {"electrons_per_atom": 9.9, "centre_eV": -7.98, "lower_mark_eV": -8.3, "upper_mark_eV": -7.7}, "Ga 4s": {"electrons_per_atom": 1.4, "centre_eV": -6.34, "lower_mark_eV": -9.9, "upper_mark_eV": -1.7}, "Ga 4p": {"electrons_per_atom": 2.8, "centre_eV": -3.45, "lower_mark_eV": -8.2, "upper_mark_eV": -0.8}}, "states_at_the_fermi_level_per_eV_per_atom": 0.33, "mean_states_per_eV_per_atom_in_ranges_from_the_fermi_level": {"−1.5 to 0 eV": 0.31, "−0.3 to 0 eV": 0.33, "0 to 0.3 eV": 0.34, "0 to 1.5 eV": 0.35}, "shares_at_the_fermi_level_percent": {"Ga 4p": 50, "Sr 4d": 18, "Ga 4s": 15, "Zn 3d": 1, "the rest": 16}, "states_at_the_fermi_level_per_eV_per_atom_of_its_element": {"Sr 4d": 0.34, "Zn 3d": 0.012, "Ga 4s": 0.1, "Ga 4p": 0.33}}, "ground_state": {"method": "r²SCAN", "program": "our DFT code", "energy_above_hull_meV_per_atom": 126, "magnetic_order": "none"}, "notes_on_the_results": {"notes": ["Within 1.5 eV of the Fermi level the density of states, per eV and atom and averaged over about 0.1 eV, is highest (0.39) at +1.35 eV. Within 1.5 eV of the Fermi level it is lowest (0.25) at −0.65 eV."]}, "run_times": {"this_property": ["Our DFT code, r²SCAN single point with density of states, 2 runs (6 atoms, 441 k-points, 2,704-point k-mesh for the density of states): 55 to 56 s each on 4 vCPUs (Intel Xeon).", "Of these, the runs added for the analysis of the shells (methods run: r²SCAN) used 3.7 vCPU-minutes.", "Of these, the runs added for the analysis of the Fermi level (methods run: r²SCAN) used 3.7 vCPU-minutes.", "A calculation may also rest on runs that weren't added for it."]}}